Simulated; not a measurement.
{"formula": "Cs2MnV2O6Br2", "space_group": "Cmm2", "property": "surface energy and band edges", "of": {"face": "(0 1 1)", "terminations": ["MnBr (out of MnOBr), with O at 0.21 Å, 2 O (out of CsO2) at 0.89 Å and V at 1.22 Å beneath it as cut", "Cs (out of CsO2), with O at 0.32 Å, O (out of MnOBr) at 0.85 Å and Br at 1.13 Å beneath it as cut"]}, "method": {"name": "r²SCAN+U (U = 1.7 eV on Mn and 1 eV on V) on a slab", "program": "dft"}, "notes": ["The cut isn't flat, but goes round some atoms.", "The cut breaks 14.1 Cs–O (3.19 to 3.66 Å), 3.8 Cs–Br (3.62 Å), 1.9 Mn–Br (3.09 Å) and 0.9 Mn–O (2.03 Å) bonds per nm², for the two new faces together.", "The slab's two sides differ, so its energy and stress are their means, and any pair of numbers is in the order of the terminations.", "With a U, the d or f electrons at a face may have several states, and no other was sought.", "The slab is bare and stoichiometric. A learned potential (PET-OMat) chose its cut.", "The remaining notes are on the crystal's structure and ground state.", "In our tests on oxides of divalent Mn or Ni, the gap in r²SCAN with a U was mostly too narrow, by up to 1.8 eV.", "r²SCAN+U can choose the wrong magnetic order, or give one to a crystal that really has none."], "caution": "Some of these results are doubtful; see the notes after them.", "values": {"mean_surface_energy_J_per_m2": null, "ionisation_energy_eV": null, "electron_affinity_eV": null}, "structure": {"cell": {"a": 5.671, "b": 17.862, "c": 5.724}, "sites": [["Cs", "4e", 0, 0.3656, 0], ["Mn", "2a", 0, 0, 0.467], ["V", "4e", 0, 0.1999, 0.4943], ["O", "4c", 0.25, 0.25, 0.3833], ["O", "4e", 0, 0.1117, 0.3972], ["O", "4e", 0, 0.2018, 0.7769], ["Br", "2a", 0, 0, 0.9275], ["Br", "2b", 0, 0.5, 0.4745]], "relaxed_in": "r²SCAN+U (U = 1.7 eV on Mn and 1 eV on V)", "starting_structure": "a calculated one from the Materials Project", "slab": {"atoms": 156, "thickness_A": 16.4, "surface_cell": {"a": 11.34, "b": 18.76, "gamma": 90.0}}}, "ground_state": {"method": "r²SCAN+U", "program": "dft", "energy_above_hull_meV_per_atom": 11, "magnetic_order": "antiferromagnetic"}, "notes_on_the_results": {"notes": ["Those differ slightly, which adds to the error of any difference between the runs, and can by itself fail a check.", "As cut, the slab has an electric field inside, from a polar cut or from charge that passes between its sides, and it wasn't relaxed. Another termination of this face needn't have one. Such a field tilts a slab's levels, and makes its energy depend on its thickness. So its figures are unreliable, and none is given as a value."], "on_the_method": {"known_error": "None applies, since it gives no value."}}, "run_times": {"this_property": ["The learned potential PET-OMat, first guess at the structure, which DFT may not use (26 atoms): 14 s on 4 vCPUs (Intel Xeon).", "The learned potential PET-OMat, screening and relaxations of candidate slabs, 8 runs: from 6 s (at most 96 atoms) to 6.6 min (at most 96 atoms, 8 faces) on 16 vCPUs, summing to 25 min.", "r²SCAN+U single point, 19 runs (spin-polarised): from 14 s (26 atoms, 30 k-points) to 10 min (156 atoms, 4 k-points, cell with vacuum) on 16 vCPUs, summing to 59 min.", "r²SCAN+U single point, 4 runs (spin-polarised, cell with vacuum): from 11 min (130 atoms, 25 k-points) to 30 min (156 atoms, 20 k-points) on 32 vCPUs (Intel Xeon), summing to 89 min.", "r²SCAN+U relaxation in a fixed cell, 3 runs (4 k-points, spin-polarised, cell with vacuum): from 2.6 min (52 atoms, 13 steps) to 4.5 min (52 atoms, 15 steps) on 16 vCPUs (Intel Xeon), summing to 11 min.", "r²SCAN+U single point with band energies (78 atoms, 9 k-points, bands at 20 k-points, spin-polarised, cell with vacuum): 3.7 min on 16 vCPUs (Intel Xeon).", "r²SCAN+U single point with band energies (26 atoms, 12 k-points, bands at 1 k-point, spin-polarised): 15 s on 4 vCPUs (AMD EPYC).", "HSE06 single point with band energies (26 atoms, 12 k-points, bands at 3 k-points, spin-polarised): 2.1 min on 16 vCPUs (Intel Xeon).", "HSE06 single point (52 atoms, 4 k-points, spin-polarised, cell with vacuum): 2.9 min on 16 vCPUs (Intel Xeon).", "r²SCAN+U single point, with its SCF unconverged (78 atoms, 6 k-points, spin-polarised, cell with vacuum): 20 min on 16 vCPUs (Intel Xeon).", "r²SCAN+U single point, 4 runs (78 atoms, spin-polarised, cell with vacuum): from 10 min (6 k-points) to 74 min (30 k-points) on 32 vCPUs (Intel Xeon), summing to 2.8 h.", "Together these used 171 vCPU-hours.", "These runs were for 9 cuts of its faces together."]}}